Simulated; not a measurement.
{"formula": "CeNiZn2", "space_group": "Cmcm", "property": "relaxed structure and formation energy", "method": {"name": "r²SCAN", "program": "dft", "known_error": "On alloys and other crystals with few anions or none in our tests, it missed measured formation enthalpies by 0.05 eV per atom and volumes by 1.5% on average. Its competing phases and elements may have used any of our builds. Put on one zero, their energies agreed within 0.13 meV per atom in nine of ten, but about one magnetic run in fifty ended in another state."}, "notes": ["A learned potential took the relaxation's first steps, and DFT finished it. No distortion of lower symmetry was looked for, except any that an order of spins or orbitals brings, so the crystal may be unstable against one.", "The hull is built from a list of measured and predicted phases of these elements, in the same method. Most of those were relaxed by a learned potential and then loosely by DFT, which in a few left the potential's cell as it was.", "In our tests the cohesive energies of 22 transition metals missed by 0.4 eV per atom on average, and a compound carries its elements' errors in proportion.", "The states at the Fermi level are averaged over about 0.1 eV.", "The formation energy is relative to fcc Ce, ferromagnetic fcc Ni and hcp Zn.", "r²SCAN leaves the 4f electron of trivalent Ce at the Fermi level, which can make an insulator a metal. A partly filled 4f shell has several states in r²SCAN, and a calculation can end in one that is up to 0.1 eV per atom above the lowest.", "r²SCAN can give a metal moments that are too large, or that the real one lacks, and can choose the wrong order.", "The moment on Ce is the spin alone, without the orbital moment, which opposes the spin and is usually larger."], "caution": "Some of these results are doubtful; see the notes after them.", "structure": {"cell": {"a": 4.122, "b": 9.196, "c": 7.324}, "sites": [["Ce", "4c", 0, 0.0591, 0.25], ["Ni", "4c", 0, 0.7928, 0.25], ["Zn", "8f", 0, 0.3466, 0.0516]], "relaxed_in": "r²SCAN", "before_relaxation": {"source": "a calculated one from the Alexandria database", "space_group": "Cmcm", "cell": {"a": 4.15, "b": 9.224, "c": 7.338}, "sites": [["Ce", "4c", 0, 0.065, 0.25], ["Ni", "4c", 0, 0.7912, 0.25], ["Zn", "8f", 0, 0.3523, 0.0525]]}}, "values": {"formation_energy_eV_per_atom": -0.401, "energy_above_hull_meV_per_atom": 0, "cohesive_energy_eV_per_atom": 3.29, "band_gap_eV": 0.0, "states_at_fermi_level_per_eV_per_atom": 0.87, "unenhanced_sommerfeld_coefficient_mJ_per_K2_per_mol_of_atoms": 2.05, "density_g_per_cm3": 7.88, "volume_Å3_per_atom": 17.35, "magnetic_order": "antiferromagnetic", "kind_of_order_is_decided_in_this_method": true, "net_moment_μB_per_formula_unit": 0.0, "dimensions_of_bonding": 3, "is_polar": false, "nearest_neighbours_Å": {"Ce–Ni": 2.45, "Ni–Zn": 2.55}, "neighbours": {"Ce": "3 Ni (1 at 2.45 and 2 at 2.98 Å), 10 Zn (2 at 3.02, 4 at 3.14 and 4 at 3.19 Å) and 2 Ce at 3.82 Å", "Ni": "3 Ce (1 at 2.45 and 2 at 2.98 Å) and 6 Zn (2 at 2.55 and 4 at 2.57 Å)", "Zn": "3 Ni (1 at 2.55 and 2 at 2.57 Å), 4 Zn (2 at 2.82, 1 at 2.91 and 1 at 2.92 Å) and 5 Ce (1 at 3.02, 2 at 3.14 and 2 at 3.19 Å)"}, "lowest_mixture_of_other_formulas": [{"formula": "CeNi2Zn3", "space_group": "P6/mmm", "share_of_atoms": 0.5, "formation_energy_eV_per_atom": -0.352, "structure_is_by_analogy": true}, {"formula": "CeZn2", "space_group": "Imma", "share_of_atoms": 0.25, "formation_energy_eV_per_atom": -0.351, "structure_is_from": "the Materials Project"}, {"formula": "CeNiZn", "space_group": "P-62m", "share_of_atoms": 0.25, "formation_energy_eV_per_atom": -0.367, "structure_is_from": "the Materials Project"}], "energy_above_that_mixture_meV_per_atom": -45}, "notes_on_the_results": {"notes": ["Learned potentials relaxed some other structures of this formula and put them higher, and DFT didn't calculate them. The nearest is in space group P4/mmm, and is estimated to lie about 355 meV per atom higher.", "The relaxed crystal is itself among the listed phases, one from Alexandria.", "In its magnetic order, a distortion strains the crystal by up to 0.5% and shifts atoms by up to 0.02 Å, which is averaged out in the structure that is given."]}, "run_times": {"relaxation_and_ground_state": ["The learned potential PET-OMat, first guess at the structure, which DFT may not use (8 atoms): 12 s on 4 vCPUs (AMD EPYC).", "r²SCAN single point, 2 runs (8 atoms, spin-polarised): 3.3 min (72 k-points) and 3.3 min (384 k-points, light settings) on 4 vCPUs (Intel Xeon).", "r²SCAN single point, 4 runs (spin-polarised): from 60 s (8 atoms, 768 k-points) to 2.9 min (16 atoms, 192 k-points, light settings) on 16 vCPUs (Intel Xeon), summing to 7.0 min.", "r²SCAN relaxation (8 atoms, 288 k-points, spin-polarised, 7 steps): 2.2 min on 16 vCPUs (Intel Xeon).", "r²SCAN single point, 3 runs (8 atoms, 400 k-points, light settings): from 23 s to 86 s (both of those: spin-polarised) on 4 vCPUs (Intel Xeon), summing to 2.2 min.", "r²SCAN single point, 9 runs (16 atoms, spin-polarised): from 18 s (200 k-points, light settings) to 1.9 min (384 k-points) on 16 vCPUs (Intel Xeon), summing to 6.6 min.", "r²SCAN relaxation, 2 runs (16 atoms, spin-polarised): 60 s (160 k-points, 6 steps) and 2.5 min (384 k-points, 7 steps) on 16 vCPUs.", "r²SCAN single point with band energies, 2 runs (16 atoms, 384 k-points, bands at 227 k-points, spin-polarised): 2.5 to 4.7 min each on 16 vCPUs (Intel Xeon).", "Together these used 7.7 vCPU-hours."]}}